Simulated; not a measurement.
{"film": "amorphous In–Ga–Zn oxide (In:Ga:Zn = 3:2:1)", "defect": "one H in an oxygen vacancy", "method": "Plane-wave PAW DFT in VASP 6.6.1, with the potentials In_d, Ga_d_GW, Zn, O and H, at 450 eV, in a periodic amorphous cell of about 72 metal atoms, made self-consistent at the one k-point (¼, ¼, ¼). Each run begins with a rough one in PBEsol, which in a charged cell gives a BRMIX warning, as it starts from neutral atoms. Every run is a single point at a structure that r²SCAN relaxed in our DFT code, in a cell that a learned potential had quenched. A defect's structure is a minimum from a search about one site. It needn't be the lowest there, nor its charge the stable one. The cell has one defect for about 100 O, and a uniform background cancels any charge. Its O are matched to the perfect film's by the least movement, which also names any vacant site, and a distance from the defect is from the nearest of that site and its H. r²SCAN and LAK are meta-GGAs, and HSE06 is a screened hybrid. A shift is a core electron's binding energy, as XPS sees it, less its element's mean in the perfect cell. An initial-state shift has no hole, and is that of the depth of r²SCAN's 1s level, for the metals too. A shift with the hole comes from the cost in total energy of taking an electron from one atom's O 1s, In 3d, Ga 2p or Zn 2p shell and out of the cell, while the valence electrons relax, without spin, and the atoms and the other core electrons are held. That cost less the 1s level's depth is set against its mean over eight O, or two atoms of that metal, drawn at random from the perfect cell, and the difference is added to the initial-state shift. A defect's cell is aligned with the perfect one on the levels of the half of the atoms that lie furthest from the defect. The atoms described are any hydroxyl's O, the nearest metal to any H on metal and, where electrons are trapped, the nearby metal or pair of metals whose spheres gain most s electrons in r²SCAN. Beside an H, those must also match the metals that hold the electrons in our DFT code. If that leaves no O or no metal, the most changed one is added, which is that within 4 Å whose 1s level the defect moves most, up or down. In, Ga and Zn count as bonded to O within 2.65, 2.35 and 2.5 Å, and to H within 2.45, 2.2 and 2.25, and H to O within 1.3.", "film's_making": "The film is modelled by 8 cubic, periodic and stoichiometric cells of 174 atoms, with no surface and no hydrogen of their own. A learned potential cooled each from a melt, at 10 K/ps from 1,900 to 700 K, at no pressure. r²SCAN relaxed the cells to zero pressure, though a cube keeps a shear stress of about 1 GPa, and aged them: it put a vacancy (neutral, and +2) or a proton at each O, or a hydride beside each metal atom, relaxed, undid that and relaxed again, and kept any form that was over 0.04 eV lower with no O–O or metal–metal bond. A wider search can still find lower ones. A sputtered or ALD film isn't made so, and its structure may differ.", "known_errors": "An initial-state shift can have the wrong sign beside a defect: in our first 450 or so defects, r²SCAN's hole added 0.4 to 1.0 eV at a hydroxyl, and took 0.3 to 1.0 eV from a metal with trapped electrons, 0.2 ± 0.1 from a hydride's metal and 0.1 ± 0.2 from an O beside a vacancy. Beside a charged defect that was alone, with no free carriers, the shifts would be roughly 0.2 eV higher for each positive charge and lower for each negative one, which can be 100% of them, and that isn't added. The few drawn atoms leave the zero of the shifts with a hole unsure by about 0.04 eV, or 8% of a shift of 0.5 eV. In five defects' cells, a cutoff of 600 eV or four k-points moved r²SCAN's shifts by at most 0.01 eV, or 2% of their mean size. Between gases, such shifts were within about 5% of those of PySCF with all electrons, though each metal had only two or three gases. No larger cell was tried, and no second code has repeated a film.", "lab_check": "Against hydroxyls' measured O 1s shifts in eight crystalline hydroxides and oxyhydroxides, r²SCAN's were 14% (0.16 eV) off on average, mostly too small, which passes our bar of 25%. LAK's and HSE06's were 12% off. In amorphous InGaZnO₄, ZnGa₂O₄ and ZnAl₂O₄, seven separations of O 1s from a metal's line, less the same in that metal's own oxide, were 92% (0.23 eV) off in r²SCAN, which misses that bar, though the sources themselves scatter by 0.1 to 0.3 eV. The shifts of metal–metal bonds in GaSe and InSe had the right sign and were 33% too small, but are too few for a test. No shift at a vacancy or a hydride was checked.", "series": "XPS shifts: single H atoms in oxygen vacancies in amorphous In–Ga–Zn oxide (In:Ga:Zn = 3:2:1)", "cell": {"name": "cell 1, site 157", "atoms_with_no_defect": "In36 Ga24 Zn12 O102", "side_Å": 13.07, "film's_density_g/cm³": 6.15}, "charge": "−1", "hydrogen_is": "H on metal", "metals_about_the_vacant_site_in_the_perfect_film": "In2GaZn", "atoms_within_4_Å_of_the_defect_or_described_below,_by_their_numbers_in_this_cell,_xyz_in_Å": "the vacant site: -0.37 1.08 0.41; H 173: 0.00 0.00 0.00; In 17: -0.46 -1.30 1.15; Ga 48: -2.11 2.20 0.71; In 7: 0.38 2.87 1.21; Zn 70: 0.72 1.48 -1.70; O 118: 0.84 -0.28 -2.54; O 133: 1.86 2.55 -0.45; O 110: 1.42 -1.13 2.20; O 79: -1.14 -2.18 -1.60; O 85: -2.08 0.37 -2.12; O 77: -2.56 -1.31 0.93; Ga 47: -0.88 -0.86 -2.84; O 151: 1.07 2.12 2.98; O 73: -2.56 1.77 2.54; O 99: -0.97 -0.59 3.13; O 137: -3.63 1.18 0.30; O 153: -2.58 3.31 -0.78; O 127: -0.58 2.63 -2.60; In 19: -3.32 -0.62 -0.85; In 12: 0.95 0.23 3.80; O 121: 3.81 0.13 -0.17; In 23: 3.37 -1.53 -1.42; O 88: -0.90 -3.31 1.99; Zn 68: -1.05 4.34 -1.80", "about_this_form": ["A wider search in r²SCAN has since found a lower form at this site and charge.", "Its H is bonded as at charge +1, and metals nearby trap the two further electrons. Except in Ga-rich films with no In, such forms nearly always lie over their site's form at +1 in HSE06, even with the Fermi level at the conduction edge.", "The film doesn't go back once this defect is undone, so its changes include a lasting rearrangement."], "atoms": [{"line": "O 1s of atom 110", "is": "the most changed O within 4 Å", "neighbours_(and_how_many_O_each_metal_has)": "Ga at 1.81 Å (4 O), In at 2.15 Å (6 O), In at 2.16 Å (4 O)", "from_the_defect_Å": 2.86, "in_the_perfect_film": "Ga at 1.85 Å (4 O), In at 2.08 Å (5 O), In at 2.25 Å (6 O)", "moved_from_there_Å": 0.3, "initial-state_shift_in_r²SCAN_eV": -0.58, "of_which_the_change_from_the_perfect_film_eV": -0.71, "shift_with_the_hole_eV": {"r²SCAN": -0.54, "LAK": -0.52, "HSE06": -0.56}}, {"line": "In 3d of atom 17", "is": "the nearest metal to an H on metal", "neighbours": "O at 2.12, 2.16, 2.16 and 2.22 Å; H at 1.79 Å; nearest metal In at 3.23 Å", "from_the_defect_Å": 1.79, "in_the_perfect_film": "O at 2.03, 2.08, 2.12, 2.33 and 2.36 Å; nearest metal In at 3.28 Å", "moved_from_there_Å": 0.17, "initial-state_shift_in_r²SCAN_eV": -0.07, "of_which_the_change_from_the_perfect_film_eV": -0.42, "shift_with_the_hole_eV": {"r²SCAN": -0.24, "LAK": -0.26, "HSE06": -0.29}}, {"line": "In 3d of atom 7", "is": "a metal with a share of the trapped electrons", "neighbours": "O at 2.05, 2.10 and 2.24 Å; nearest metal Ga at 2.62 Å", "from_the_defect_Å": 2.09, "in_the_perfect_film": "O at 2.00, 2.06, 2.09, 2.12 and 2.58 Å; nearest metal In at 3.15 Å", "moved_from_there_Å": 1.2, "s_electrons_gained_in_r²SCAN": 0.14, "initial-state_shift_in_r²SCAN_eV": 0.35, "of_which_the_change_from_the_perfect_film_eV": 0.24, "shift_with_the_hole_eV": {"r²SCAN": -0.08, "LAK": -0.09, "HSE06": -0.11}}, {"line": "Ga 2p of atom 48", "is": "a metal with a share of the trapped electrons", "neighbours": "O at 1.88, 1.92 and 1.94 Å; nearest metal In at 2.62 Å", "from_the_defect_Å": 2.08, "in_the_perfect_film": "O at 1.84, 1.85, 1.88 and 1.89 Å; nearest metal Ga at 3.03 Å", "moved_from_there_Å": 0.3, "s_electrons_gained_in_r²SCAN": 0.09, "initial-state_shift_in_r²SCAN_eV": 0.55, "of_which_the_change_from_the_perfect_film_eV": 0.63, "shift_with_the_hole_eV": {"r²SCAN": 0.05, "LAK": 0.02, "HSE06": 0.06}}], "other_atoms_within_4_Å": {"columns": "the atom (and its neighbours), its distance from the defect in Å, its initial-state shift in r²SCAN, and the change in that from the perfect film, in eV", "rows": ["Zn 70 (4 O) 2.36 0.38 0.13", "O 118 (Ga2Zn) 2.69 0.05 -0.11", "O 133 (InGa2Zn) 2.80 1.21 0.09", "O 79 (Ga2) 2.93 -0.25 -0.24", "O 85 (In2Ga) 3.00 0.01 -0.33", "O 77 (In3) 3.03 -0.62 -0.33", "Ga 47 (4 O) 3.10 -0.33 -0.22", "O 151 (In3) 3.13 -0.74 -0.22", "O 73 (In2Ga2, was In2Ga) 3.14 -0.14 0.20", "O 99 (In4) 3.25 -0.59 -0.13", "O 137 (InGa2) 3.27 -0.11 -0.17", "O 153 (In2GaZn, was InGaZn) 3.35 0.10 0.22", "O 127 (In2Zn2) 3.39 -0.03 -0.39", "In 19 (5 O) 3.48 -0.13 -0.23", "In 12 (6 O) 3.74 -0.50 -0.17", "O 121 (In2Ga) 3.81 0.09 -0.45", "In 23 (5 O) 3.96 0.27 0.10", "O 88 (In4) 3.96 -0.25 0.05", "Zn 68 (5 O, was 4 O) 3.99 -0.01 -0.10"]}, "initial-state_shifts_in_r²SCAN_of_the_cell's_101_O": {"mean_change_from_the_perfect_film_of_the_14_within_4_Å_eV": -0.18, "greatest_eV": {"here": 1.21, "at_the_same_sites_in_the_perfect_film": 1.12}, "number_over_+0.8_eV": {"here": 2, "at_the_same_sites_in_the_perfect_film": 1}}, "rough_addition_to_the_shifts_beside_the_defect_if_it_were_alone,_with_no_background_or_free_carriers,_as_a_point_charge_in_the_film's_calculated_static_permittivity_eV": -0.18, "mean_seconds_for_one_hole_on_16_vCPUs,_with_the_last_two_starting_from_r²SCAN's_orbitals": {"the start in PBEsol": 266, "r²SCAN": 499, "LAK": 636, "HSE06": 3218}, "run_times": ["r²SCAN ground state, with core levels and field gradients, in VASP, 2 runs (174 atoms): 627 to 734 s each on 16 vCPUs (AMD EPYC, Intel Xeon).", "single points with a core hole in r²SCAN, then LAK, then HSE06, in VASP, 4 runs (174 atoms): 3,252 to 5,826 s each on 16 vCPUs (AMD EPYC, Intel Xeon).", "LAK ground state, with core levels and field gradients, in VASP (174 atoms): 599 s on 16 vCPUs (Intel Xeon).", "HSE06 ground state, with core levels and field gradients, in VASP (174 atoms): 2,354 s on 16 vCPUs (AMD EPYC)."]}